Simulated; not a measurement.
{"formula": "IrPtZn2", "space_group": "P4/mmm", "property": "Mössbauer parameters", "of": {"nucleus": "193Ir"}, "method": {"name": "r²SCAN", "program": "dft", "known_error": "These runs use's own PAW data, which differ from the ground state's."}, "notes": ["Spin–orbit coupling is left out, which can move the gradients at and beside Ir and Pt. In our tests it moved some heavy elements' by next to nothing, and Bi's in Bi₂Se₃ by over half."], "values": {"sites": {"Ir": {"isomer_shift_mm_per_s": -1.27, "quadrupole_splitting_mm_per_s": 0.73, "Vzz_1e21_V_per_m2": 4.74, "asymmetry": 0, "Vzz_axis": "along c"}}}, "structure": {"cell": {"a": 3.034, "c": 5.988}, "sites": [["Ir", "1a", 0, 0, 0], ["Pt", "1b", 0, 0, 0.5], ["Zn", "2h", 0.5, 0.5, 0.2435]], "relaxed_in": "r²SCAN", "starting_structure": "a calculated one from the Alexandria database"}, "ground_state": {"method": "r²SCAN", "program": "dft", "energy_above_hull_meV_per_atom": 21, "magnetic_order": "none"}, "notes_on_the_results": {"notes": ["The parameters are for atoms at rest. Velocities are for the γ ray of 73 keV. The splitting has the sign of eQVzz, for the ground level's tabulated quadrupole moment Q of +751 mb (Stone, IAEA, INDC(NDS)-0833, 2021).", "By Löwdin's projections in the DFT code, Ir's d orbitals hold 8.51 electrons, and dxy + dx²−y² − (dxz + dyz)/2 − dz² is −0.01, with z along the axis of Vzz. These counts move charge from anions to cations, so they compare only between sites with like neighbours, and to about 0.03 electron. A positive imbalance makes Vzz more positive, but uneven p orbitals, which aren't counted, often outweigh it.", "The isomer shift is against Ir metal, from the density at the nucleus by a straight line that is fitted to the measured shifts of 7 sites. So few sites make the known error itself unsure, and five of them are complex ions, which we calculated in salts of our own choice."]}, "run_times": {"this_property": ["r²SCAN single point with electric field gradients (4 atoms, 17,576 k-points): 1.7 min on 4 vCPUs (Intel Xeon).", "r²SCAN single point with electric field gradients on a coarser k-mesh as a check (4 atoms, 7,056 k-points): 34 s on 4 vCPUs (Intel Xeon).", "r²SCAN single point (4 atoms, 3,872 k-points): 30 s on 4 vCPUs (Intel Xeon).", "Together these used 11 vCPU-minutes."]}}